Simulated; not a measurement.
{"formula": "Pt6Zn2B", "space_group": "Fm-3m", "property": "electric field gradients and quadrupole couplings", "method": {"name": "r²SCAN", "program": "dft", "known_error": "These runs use's own PAW data, which differ from the ground state's."}, "notes": ["The gradients are for atoms at rest. Vzz is the tensor's principal value of largest size.", "Spin–orbit coupling is left out, which can move the gradients at and beside Pt. In our tests it moved some heavy elements' by next to nothing, and Bi's in Bi₂Se₃ by over half.", "We haven't compared a gradient at Pt with measurement, so the known error doesn't cover it."], "values": {"sites": {"Pt": {"Vzz_1e21_V_per_m2": -7.59, "asymmetry": 0.0, "Vzz_axis": "along ⟨100⟩ (towards a neighbouring B)"}, "Zn": {"Vzz_1e21_V_per_m2": 0.0}, "B": {"Vzz_1e21_V_per_m2": 0.0}}}, "structure": {"cell": {"a": 8.02}, "sites": [["Pt", "24e", 0.2573, 0, 0], ["Zn", "8c", 0.25, 0.25, 0.25], ["B", "4a", 0, 0, 0]], "relaxed_in": "r²SCAN", "starting_structure": "a calculated one from the Alexandria database"}, "ground_state": {"method": "r²SCAN", "program": "dft", "energy_above_hull_meV_per_atom": 0, "magnetic_order": "none"}, "notes_on_the_results": {"notes": ["Among the atoms of Pt, Vzz lies along 3 different directions.", "By Löwdin's projections in the DFT code, Pt's d orbitals hold 9.06 electrons, and dxy + dx²−y² − (dxz + dyz)/2 − dz² is +0.29, with z along the axis of Vzz. These counts move charge from anions to cations, so they compare only between sites with like neighbours, and to about 0.03 electron. A positive imbalance makes Vzz more positive, but uneven p orbitals, which aren't counted, often outweigh it.", "The gradient at Pt is what is left of large parts that cancel."]}, "run_times": {"this_property": ["r²SCAN single point with electric field gradients (9 atoms, 15×15×15 k-mesh): 58 s on 4 vCPUs (Intel Xeon).", "r²SCAN single point with electric field gradients on a coarser k-mesh as a check (9 atoms, 11×11×11 k-mesh): 23 s on 4 vCPUs (Intel Xeon).", "r²SCAN single point (9 atoms, 9×9×9 k-mesh): 13 s on 4 vCPUs (AMD EPYC).", "Together these used 6.3 vCPU-minutes."]}}